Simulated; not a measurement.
{"formula": "Sc6FeS2", "space_group": "P-62m", "property": "Bader charges", "method": {"name": "r²SCAN, with Bader's analysis of the density", "program": "our DFT code", "known_error": "In our tests on over 100 crystals, our DFT code's and VASP's mean charges of an element differed by 0.01 e in the median, and by about 0.3 e at most, in perchlorates, where our DFT code's match a calculation with all the electrons."}, "notes": ["A Bader charge is not an oxidation state: in a salt it's usually smaller, and in an alloy it also counts how the atoms share the space.", "Our own script averages the atoms' charges, and gives any maximum of the density on a bond between two like atoms of a non-metal or metalloid to those atoms.", "Electrons between the atoms, as in an electride, count as an atom's unless the density has a maximum there.", "The remaining notes are on the crystal's structure and ground state.", "r²SCAN can give a metal moments that are too large, or that the real one lacks, and can choose the wrong order."], "values": {"mean_charges_e": {"Sc": 1.16, "Fe": -3.39, "S": -1.78}, "mean_basin_volumes_Å3": {"Sc": 13.7, "Fe": 33.4, "S": 26.2}}, "structure": {"cell": {"a": 7.241, "c": 3.7}, "sites": [["Sc", "3f", 0.4047, 0, 0], ["Sc", "3g", 0.7502, 0, 0.5], ["Fe", "1a", 0, 0, 0], ["S", "2d", "1/3", "2/3", 0.5]], "relaxed_in": "r²SCAN", "starting_structure": "a calculated one from the Alexandria database"}, "ground_state": {"method": "r²SCAN", "program": "our DFT code", "energy_above_hull_meV_per_atom": 154, "magnetic_order": "ferromagnetic"}, "run_times": {"this_property": ["Our DFT code, r²SCAN single point with Bader charges (9 atoms, 624 k-points, spin-polarised): 5.0 min on 4 vCPUs (Intel Xeon)."]}}